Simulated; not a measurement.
{"material": "amorphous Si₈₂Mg₁₈ oxynitride with 66% N", "family": "silicate glasses and oxynitrides", "design": {"base": "Si", "second": "Mg", "second_percent": 18, "third": null, "third_percent": 0, "fourth": null, "fourth_percent": 0, "nitrogen": 66}, "nominal_atomic_percent": {"Mg": 7.6, "N": 38.13, "O": 19.64, "Si": 34.62}, "method": "One cell of this glass, which learned potentials quenched from the melt and DFT then relaxed. One cell's values scatter about the glass's. Springs kept the hot anions from pairing. So fast a quench leaves more disorder than a real glass has, and the composition may really crystallise or unmix. VASP then calculated the cells in r²SCAN+rVV10 at one k-point, without spin. A cell counts as relaxed if no force is over 0.15 eV/Å. A learned potential proposes how the ions follow a strain or a field, and directions in which it slides are pinned. That can leave one cell's modulus a fifth too high. The moduli are Voigt's averages, an upper bound. Neighbours are counted within 1.32 times the cation's usual distance to its three nearest anions, and their means are over the cations. The mean bond length averages each kind of bond's median. The formation energy is from the elements' crystals and molecules, whose runs had their own cutoff and k-meshes, with no correction. The electrons' responses are plain r²SCAN's. The spectrum is of independent electrons on a finer mesh, with the empty bands raised by HSE06's shift. Tauc's line is fitted where α is 30,000 to 200,000 per cm, and no gap is given where it ends well below the cells' lowest transitions. The index is at 633 nm, from ε∞ in a finite field, with that spectrum's dispersion.", "check_against_measurements": {"summary": "Against measurements on dense films and bulk glasses of oxides and oxynitrides, this method's mean error, and its root-mean-square error in a change, were: density 1% low and 5% (45 cases); Young's modulus 18% low and 21% (29 cases); index 1% high and 3% (34 cases); dielectric constant κ 3% low and 37% (76 cases); Tauc gap 13% low and 23% (31 cases, and 1 with no value). Over amorphous materials of all sorts, they were 1% high and 2% for 50 bond lengths, and 1% high and 13% for 53 coordination numbers. No formation energy or thermal conductivity was compared.", "properties": {"density": {"bar": "met", "least_change_taken_as_resolved": "12%"}, "Young's modulus": {"bar": "missed, with an error in a change of 21% (23% among films), against a bar of 11% and 64% for predicting no change", "least_change_taken_as_resolved": "26%"}, "refractive index": {"bar": "missed, with an error in a change of 4.1% among films, against a bar of 3.5% and 19% for predicting no change", "least_change_taken_as_resolved": "7%"}, "dielectric constant κ": {"bar": "missed, with an error in a change of 37% (45% among films), against a bar of 15% and 90% for predicting no change", "least_change_taken_as_resolved": "45%"}, "Tauc gap": {"bar": "missed, with an error in a change of 23%, against a bar of 9% and 39% for predicting no change", "least_change_taken_as_resolved": "26%"}, "mean bond length": {"bar": "missed, with an error in a change of 2.7% among films, against a bar of 2% and 22% for predicting no change", "least_change_taken_as_resolved": "4%"}, "mean coordination number": {"bar": "missed, with an error in a change of 13% (15% among films), against a bar of 10% and 69% for predicting no change", "least_change_taken_as_resolved": "17%"}}}, "atoms_in_the_cell": {"Mg": 7, "N": 38, "O": 20, "Si": 35}, "density_g_per_cm3": 2.931, "youngs_modulus_gpa": 179.772, "mean_coordination": 4.119, "mean_bond_length_angstrom": 1.777, "formation_energy_ev_per_atom": -1.665, "bulk_modulus_gpa": 130.236, "shear_modulus_gpa": 70.78, "failures": [], "structure_from_the_learned_potential": {"cubic_cell_side_angstrom": 10.439, "positions_angstrom": {"Mg": [[9.726, 8.242, 9.154], [7.818, 2.323, 6.95], [0.193, 6.713, 5.883], [6.941, 10.151, 4.685], [10.243, 0.505, 4.793], [6.679, 2.712, 0.547], [5.795, 8.928, 1.697]], "N": [[2.445, 9.756, 7.797], [6.641, 1.14, 9.712], [6.034, 1.557, 7.009], [3.53, 5.488, 0.999], [6.678, 6.708, 4.552], [7.577, 4.091, 7.924], [7.512, 9.407, 2.708], [1.215, 6.482, 10.303], [4.798, 4.695, 8.169], [3.306, 10.178, 10.231], [0.355, 5.342, 2.243], [1.177, 1.599, 9.518], [0.884, 4.953, 4.993], [2.893, 2.515, 0.821], [2.518, 3.646, 2.904], [2.85, 6.307, 3.656], [4.108, 1.88, 8.798], [8.079, 9.317, 8.467], [0.14, 9.82, 6.84], [6.204, 6.821, 8.226], [1.172, 1.786, 7.138], [1.477, 0.398, 1.638], [8.771, 6.117, 6.421], [4.034, 10.138, 2.524], [0.92, 2.174, 4.505], [2.999, 7.96, 1.29], [4.321, 8.457, 4.63], [9.298, 7.999, 4.557], [3.598, 2.601, 6.144], [9.033, 0.494, 0.55], [5.247, 3.317, 1.865], [2.399, 0.063, 5.119], [3.561, 7.378, 8.994], [5.227, 9.556, 8.31], [9.289, 6.367, 10.238], [4.312, 6.683, 6.254], [7.377, 1.823, 2.499], [10.337, 4.353, 8.341]], "O": [[5.316, 6.88, 2.419], [2.407, 3.869, 8.372], [6.675, 5.037, 10.227], [8.608, 4.086, 1.034], [8.413, 0.452, 5.79], [9.343, 3.576, 3.604], [1.847, 7.868, 5.701], [0.24, 2.625, 1.592], [5.065, 0.493, 4.826], [6.983, 4.53, 3.234], [9.651, 10.37, 3.071], [0.417, 9.798, 9.562], [0.276, 7.026, 7.952], [10.071, 8.028, 1.866], [5.942, 2.846, 4.673], [9.002, 1.096, 8.227], [7.721, 6.468, 1.873], [6.881, 8.511, 6.025], [6.533, 8.438, 0.002], [9.321, 3.393, 6.122]], "Si": [[5.115, 1.921, 5.692], [9.106, 8.73, 3.057], [8.104, 0.404, 9.531], [0.176, 5.879, 9.077], [8.07, 7.215, 5.412], [5.515, 0.888, 8.455], [0.323, 0.553, 0.344], [4.531, 6.406, 7.914], [3.705, 6.69, 2.22], [1.018, 3.017, 8.322], [3.847, 10.036, 4.163], [3.646, 9.167, 8.85], [8.946, 4.658, 7.188], [1.76, 9.4, 6.304], [2.998, 1.445, 10.001], [9.823, 3.916, 2.115], [5.575, 7.623, 5.465], [2.107, 1.797, 5.684], [3.217, 7.206, 5.049], [8.258, 0.48, 2.173], [8.939, 10.2, 7.17], [0.062, 6.615, 1.143], [6.449, 5.095, 8.565], [10.393, 3.554, 4.858], [2.861, 6.757, 10.439], [6.491, 8.449, 8.854], [8.002, 5.555, 0.555], [6.633, 6.055, 3.028], [1.063, 0.327, 8.201], [3.837, 3.285, 7.816], [1.767, 2.214, 2.117], [1.669, 5.028, 3.5], [3.7, 3.819, 1.587], [2.88, 9.734, 1.399], [6.336, 3.03, 3.097]]}}, "structure_relaxed_by_dft": {"cubic_cell_side_angstrom": 10.434, "positions_angstrom": {"Mg": [[9.711, 8.237, 9.141], [7.812, 2.319, 6.913], [0.195, 6.697, 5.897], [6.943, 10.141, 4.675], [10.231, 0.504, 4.793], [6.694, 2.707, 0.561], [5.79, 8.929, 1.694]], "N": [[2.438, 9.746, 7.785], [6.635, 1.137, 9.719], [6.03, 1.549, 7.012], [3.543, 5.481, 1.007], [6.675, 6.693, 4.563], [7.567, 4.074, 7.933], [7.508, 9.4, 2.708], [1.228, 6.46, 10.306], [4.796, 4.691, 8.168], [3.291, 10.167, 10.224], [0.346, 5.34, 2.246], [1.171, 1.594, 9.518], [0.884, 4.948, 5.0], [2.883, 2.518, 0.813], [2.499, 3.643, 2.893], [2.854, 6.303, 3.655], [4.098, 1.875, 8.79], [8.068, 9.317, 8.453], [0.133, 9.826, 6.828], [6.199, 6.82, 8.218], [1.183, 1.787, 7.142], [1.483, 0.403, 1.637], [8.768, 6.124, 6.45], [4.042, 10.145, 2.518], [0.91, 2.172, 4.511], [3.008, 7.956, 1.294], [4.316, 8.461, 4.635], [9.297, 7.99, 4.558], [3.602, 2.601, 6.134], [9.03, 0.488, 0.549], [5.238, 3.286, 1.874], [2.404, 0.065, 5.116], [3.559, 7.375, 8.995], [5.221, 9.551, 8.308], [9.29, 6.373, 10.227], [4.301, 6.686, 6.258], [7.395, 1.829, 2.491], [10.335, 4.355, 8.341]], "O": [[5.324, 6.892, 2.424], [2.404, 3.87, 8.36], [6.664, 5.05, 10.23], [8.602, 4.089, 1.021], [8.401, 0.464, 5.778], [9.336, 3.581, 3.606], [1.828, 7.866, 5.677], [0.229, 2.622, 1.579], [5.071, 0.502, 4.813], [6.973, 4.529, 3.206], [9.65, 10.359, 3.071], [0.402, 9.792, 9.552], [0.297, 7.034, 7.948], [10.085, 8.034, 1.861], [5.989, 2.84, 4.687], [8.988, 1.106, 8.222], [7.735, 6.478, 1.88], [6.88, 8.514, 6.016], [6.538, 8.432, 0.005], [9.312, 3.392, 6.128]], "Si": [[5.123, 1.924, 5.691], [9.103, 8.715, 3.055], [8.097, 0.403, 9.528], [0.195, 5.882, 9.071], [8.071, 7.206, 5.418], [5.51, 0.887, 8.458], [0.323, 0.551, 0.349], [4.526, 6.402, 7.913], [3.712, 6.687, 2.226], [1.016, 3.015, 8.321], [3.848, 10.04, 4.157], [3.637, 9.162, 8.84], [8.931, 4.653, 7.2], [1.754, 9.396, 6.291], [2.994, 1.439, 9.995], [9.81, 3.914, 2.111], [5.57, 7.618, 5.467], [2.104, 1.798, 5.678], [3.21, 7.206, 5.05], [8.257, 0.474, 2.17], [8.93, 10.203, 7.16], [0.068, 6.61, 1.145], [6.445, 5.094, 8.564], [10.383, 3.551, 4.864], [2.871, 6.75, 0.009], [6.484, 8.447, 8.848], [7.997, 5.565, 0.552], [6.639, 6.061, 3.03], [1.056, 0.326, 8.197], [3.838, 3.281, 7.807], [1.759, 2.214, 2.11], [1.663, 5.033, 3.504], [3.699, 3.807, 1.59], [2.881, 9.731, 1.4], [6.344, 3.018, 3.096]]}}, "run_times": ["melt and quench on the learned potential PET-MAD-S 1.6 (with VASP's single points, to correct its pressure), 5 runs (99 to 100 atoms): 4,943 to 6,001 s each on 4 vCPUs (AMD EPYC).", "r²SCAN+rVV10 relaxation in VASP, 6 runs (99 to 100 atoms): 221 to 415 s each on 16 vCPUs (AMD EPYC, Intel Xeon).", "r²SCAN response to a field in VASP, 4 runs (99 to 100 atoms): 470 to 863 s each on 16 vCPUs (AMD EPYC, Intel Xeon).", "r²SCAN+rVV10 force constants in VASP, 4 runs (99 to 100 atoms): 440 to 625 s each on 16 vCPUs (AMD EPYC, Intel Xeon).", "r²SCAN+rVV10 elastic constants in VASP, 6 runs (99 to 100 atoms): 422 to 994 s each on 16 vCPUs (AMD EPYC, Intel Xeon).", "HSE06 levels in VASP, 4 runs (99 to 100 atoms): 86 to 169 s each on 16 vCPUs (AMD EPYC, Intel Xeon).", "r²SCAN optical spectrum in VASP, 4 runs (99 to 100 atoms): 332 to 573 s each on 16 vCPUs (AMD EPYC, Intel Xeon).", "melt and quench on the learned potential PET-MAD-S 1.6 (100 atoms): 3,911 s on 4 vCPUs (Intel Xeon)."]}